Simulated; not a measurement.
{"formula": "LaNi12B6", "space_group": "Cmc2_1", "property": "relaxed structure and ground state", "method": {"name": "PBE0", "program": "dft", "in_general": "The crystal is relaxed with density functional theory in a plane-wave PAW code, using PBE0, a hybrid functional with a quarter of exact exchange, with spin. DFT starts from a learned potential's guess (PET-MAD or PET-OMat) where that lies near the starting structure, and from the starting structure too where the guess goes far. A few collinear magnetic orders are tried wherever a moment survives, and the relaxation keeps the starting symmetry unless such an order lowers it. All this is at 0 K, for perfectly ordered crystals, without zero-point energy, spin–orbit coupling, a Hubbard U or long-range dispersion forces. Here r²SCAN relaxes each crystal first and searches its magnetic orders. PBE0 then relaxes it again on a coarser k-mesh, and its energy is corrected to the usual mesh by the change that r²SCAN shows between the two. In HSE06, where we tested it, that leaves an error of about 2 meV per atom in an insulator, and up to 20 in a metal. Where both functionals give a crystal no moments and a gap of over 0.15 eV, and r²SCAN shows that the coarser mesh displaces its structure, that is corrected in the same way.", "caveats": ["Elemental Ni's magnetic order and energy are in doubt, since its d orbitals have several states. In our tests in HSE06, a ferromagnet of lower symmetry lay 0.05 eV per atom below the cubic one that was compared."]}, "notes": ["PBE0 began from r²SCAN's result, and ran on a coarser k-mesh. Its energy is corrected to the usual mesh by the change that r²SCAN shows between the two, which in a metal leaves it uncertain by 5 to 20 meV per atom.", "Elemental Ni's magnetic order and energy are in doubt, since its d orbitals have several states. In our tests in HSE06, a ferromagnet of lower symmetry lay 0.05 eV per atom below the cubic one that was compared."], "values": {"volume_Å3_per_atom": 10.09, "density_g_per_cm3": 7.86, "formation_energy_eV_per_atom": -0.34, "band_gap_eV": 0.0, "magnetic_order": "none"}, "structure": {"cell": {"a": 9.518, "b": 7.348, "c": 10.967}, "sites": [["La", "4a", 0, 0.1672, -0.0007], ["Ni", "4a", 0, 0.2209, 0.3998], ["Ni", "4a", 0, 0.4297, 0.5844], ["Ni", "8b", 0.1332, 0.0136, 0.2405], ["Ni", "8b", 0.1322, 0.3286, 0.7642], ["Ni", "8b", 0.1324, 0.3425, 0.2254], ["Ni", "8b", 0.1825, 0.1906, 0.5621], ["Ni", "8b", 0.1903, 0.4675, 0.4328], ["B", "4a", 0, 0.1655, 0.6682], ["B", "4a", 0, 0.4813, 0.3355], ["B", "8b", 0.2043, 0.1917, 0.3758], ["B", "8b", 0.2115, 0.4673, 0.6137]], "relaxed_in": "PBE0", "starting_structure": "a measured one from the Crystallography Open Database", "before_relaxation": {"space_group": "Cmc2_1", "cell": {"a": 9.598, "b": 7.414, "c": 11.075}, "sites": [["La", "4a", 0, 0.1672, 0], ["Ni", "4a", 0, 0.2219, 0.3993], ["Ni", "4a", 0, 0.4324, 0.5837], ["Ni", "8b", 0.1322, 0.0126, 0.2455], ["Ni", "8b", 0.1316, 0.3267, 0.7647], ["Ni", "8b", 0.133, 0.3425, 0.225], ["Ni", "8b", 0.182, 0.1872, 0.5621], ["Ni", "8b", 0.1919, 0.4661, 0.4317], ["B", "4a", 0, 0.167, 0.667], ["B", "4a", 0, 0.486, 0.34], ["B", "8b", 0.205, 0.197, 0.376], ["B", "8b", 0.216, 0.457, 0.614]]}}, "measured": ["Measured at an unlisted temperature: a = 9.598 Å, b = 7.414 Å and c = 11.075 Å (Izvestiya Akademii Nauk SSSR, Neorganicheskie Materialy 26, 2220, 1990; COD 1511616). The relaxed volume is 2.7% smaller. In the measured cell, the relaxed fractional coordinates put every atom within 0.09 Å of its measured place."], "notes_on_the_results": {"notes": ["Relaxed LaNi₁₂B₆: space group Cmc2_1, 38 atoms in the primitive cell, 10.09 Å³ per atom, 7.86 g/cm³", "Neighbours: La has 18 Ni at 3.05 to 3.38 Å and 6 B at 3.07 to 3.29 Å [5 more B at 3.55 to 3.63 Å]. Ni1 has 3 B (2 at 1.97 and 1 at 2.04 Å), 9 Ni at 2.46 to 2.64 Å and 1 La at 3.05 Å. Ni2 has 3 B (2 at 2.06 and 1 at 2.15 Å), 9 Ni at 2.45 to 2.60 Å and 1 La at 3.11 Å [2 more B at 2.76 to 2.83 Å]. Ni3 has 3 B (1 at 1.99, 1 at 2.03 and 1 at 2.09 Å), 8 Ni at 2.42 to 2.72 Å and 2 La at 3.14 and 3.38 Å. Ni4 has 4 B at 1.99 to 2.08 Å, 8 Ni at 2.44 to 2.60 Å and 1 La at 3.11 Å. Ni5 has 3 B (1 at 2.01, 1 at 2.02 and 1 at 2.10 Å), 9 Ni at 2.42 to 2.60 Å and 1 La at 3.06 Å. Ni6 and Ni7 have 4 B at 1.99 to 2.13 Å, 7 Ni at 2.44 to 2.72 Å and 2 La at 3.19 to 3.32 Å. B1, B2, B3 and B4 have 7 Ni at 1.97 to 2.15 Å and 1 La at 3.07 to 3.29 Å.", "Formation energy: −0.340 eV per atom, from double hcp La (space group P6_3/mmc), fcc Ni (space group Fm-3m, antiferromagnetic in the lowest state that our search found in PBE0, unlike the real metal) and α-rhombohedral B (space group R-3m).", "Magnetism: no moments. No lower state with moments came from a search in r²SCAN, or from a start with high spins in PBE0.", "r²SCAN had relaxed the crystal to 10.16 Å³ per atom.", "Band gap (PBE0): none, so it is a metal."]}, "run_times": {"this_calculation": ["The learned potential PET-OMat, first guess at the structure, which DFT may not use (38 atoms): 15 s on 4 vCPUs (AMD EPYC).", "r²SCAN single point, 17 runs: from 23 s (38 atoms, 32 k-points, spin-polarised) to 2.2 min (76 atoms, 48 k-points, spin-polarised, light settings) on 16 vCPUs, summing to 18 min.", "r²SCAN single point (38 atoms, 32 k-points): 30 s on 4 vCPUs (AMD EPYC).", "r²SCAN relaxation (38 atoms, 108 k-points, 6 steps): 73 s on 16 vCPUs (Intel Xeon).", "PBE0 single point, 3 runs (38 atoms, 32 k-points): from 12 min to 55 min (spin-polarised) on 32 vCPUs, summing to 1.7 h.", "PBE0 relaxation (38 atoms, 32 k-points, 6 steps): 30 min on 32 vCPUs (AMD EPYC).", "Together these used 75 vCPU-hours."]}}